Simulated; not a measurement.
{"formula": "Na2Zn(CO3)2", "space_group": "R-3", "property": "relaxed structure and formation energy", "method": {"name": "r²SCAN", "program": "dft", "known_error": "On oxides and halides in our tests, it missed measured formation enthalpies by 0.07 eV per atom and volumes by 1% on average. Its competing phases and elements may have used any of our builds. Put on one zero, their energies agreed within 0.13 meV per atom in nine of ten, but about one magnetic run in fifty ended in another state."}, "notes": ["A learned potential took the relaxation's first steps, and DFT finished it. No distortion of lower symmetry was looked for, except any that an order of spins or orbitals brings, so the crystal may be unstable against one.", "The hull is built from a list of measured and predicted phases of these elements, in the same method. Most of those were relaxed by a learned potential and then loosely by DFT, which in a few left the potential's cell as it was.", "The formation energy is relative to bcc Na, hcp Zn, graphite and O₂ molecules.", "Our list of phases has no other structure of this formula, so none was compared.", "The gap in r²SCAN is typically 20 to 30% too narrow, by our tests."], "values": {"formation_energy_eV_per_atom": -1.738, "energy_above_hull_meV_per_atom": 2, "cohesive_energy_eV_per_atom": 5.0, "band_gap_eV": 4.39, "gap_is_direct": false, "least_direct_gap_eV": 5.03, "density_g_per_cm3": 3.37, "volume_Å3_per_atom": 10.36, "magnetic_order": "none", "dimensions_of_bonding": 3, "is_polar": false, "nearest_neighbours_Å": {"C–O": 1.29, "Zn–O": 2.1, "Na–O": 2.3}, "neighbours": {"Na": "6 O (3 at 2.30 and 3 at 2.52 Å) [3 more O at 3.04 Å]", "Zn": "6 O at 2.10 Å [ZnO₆ octahedron]", "C": "3 O at 1.29 Å", "O": "1 C at 1.29 Å, 1 Zn at 2.10 Å and 2 Na at 2.30 and 2.52 Å"}, "shortest_distances_of_other_pairs_Å": {"Na–Na": 2.97, "Na–Zn": 3.16}, "lowest_mixture_of_other_formulas": [{"formula": "Na2CO3", "space_group": "P2_1/c", "share_of_atoms": 0.545, "formation_energy_eV_per_atom": -1.877, "structure_is_by_analogy": true}, {"formula": "ZnCO3", "space_group": "R-3c", "share_of_atoms": 0.455, "formation_energy_eV_per_atom": -1.574, "structure_is_from": "the Materials Project"}], "energy_above_that_mixture_meV_per_atom": 2}, "structure": {"cell": {"a": 4.918, "c": 16.318}, "sites": [["Na", "6c", 0, 0, 0.1938], ["Zn", "3a", 0, 0, 0], ["C", "6c", 0, 0, 0.4094], ["O", "18f", 0.0462, 0.441, 0.2554]], "relaxed_in": "r²SCAN", "before_relaxation": {"source": "a calculated one, made by putting other elements into a structure from the Materials Project or the Crystallography Open Database and relaxing it with the learned potential PET-OMat", "space_group": "R-3", "cell": {"a": 4.992, "c": 16.714}, "sites": [["Na", "6c", 0, 0, 0.1964], ["Zn", "3a", 0, 0, 0], ["C", "6c", 0, 0, 0.4089], ["O", "18f", 0.0474, 0.4423, 0.2559]]}}, "notes_on_the_results": {"notes": ["Through its 6 O, Na shares a face with 1 Zn, edges with 3 Na, and corners with 3 Zn and 6 C. Through its 6 O, Zn shares faces with 2 Na, and corners with 6 Na and 6 C. Through its 3 O, C shares corners with 6 Na and 3 Zn.", "The relaxed crystal is itself among the listed phases, one from Alexandria.", "No moments survive from a start with parallel spins.", "The band gap is indirect, from the zone-boundary point k = (0, 0.5, 1) to Γ. The least direct gap lies at a point near k = (0.01, 0.08, 0.12). Here k is in the reciprocal axes of the conventional cell."]}, "run_times": {"relaxation_and_ground_state": ["r²SCAN single point, 2 runs (11 atoms): 9 s (98 k-points, spin-polarised) and 17 s (432 k-points) on 4 vCPUs (Intel Xeon).", "r²SCAN relaxation (11 atoms, 98 k-points, 5 steps): 11 s on 4 vCPUs (Intel Xeon).", "r²SCAN single point with band energies, 4 runs (11 atoms, 98 k-points): from 10 s (bands at 31 k-points) to 21 s (bands at 138 k-points) on 4 vCPUs (Intel Xeon), summing to 53 s.", "Together these used 6.0 vCPU-minutes."]}}